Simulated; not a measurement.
{"material": "amorphous SiO₂/largely crystalline HfO₂ with an oxide layer of 50% Ba and 50% Ta", "family": "dipole layers between amorphous silica and largely crystalline hafnia", "design": {"dopant": "Ta", "codopant": "Ba", "share": 50}, "added_cations_1e14_per_cm2": {"Ba": 3.63, "Ta": 3.63}, "method": "Learned potentials made this structure. NEP89 quenched the two films, and PET-MAD relaxed them, and then, with every mass set to 25 u, melted the middle of the stack at 5000 K, held it at 3200 K for 4.5 ps, cooled it to 1400 K in 9 ps and then to 100 K, and relaxed it. r²SCAN at 500 eV (PAW, Γ point, dipole correction) then relaxed it for up to 12 steps, towards 0.12 eV/Å. Atoms tagged 0 stayed where the potentials put them, and those tagged 2 moved as one body. The undoped stacks' and crystalline oxides' values were calculated beforehand in the DFT code, with the same PAW files. A threshold shift is the vacuum step of a blank, which is the same stack with a layer of HfO₂, less this stack's.", "check_against_measurements": "This method missed its check: for six elements, differences between mean shifts were 0.32 V off, where 0.25 was allowed and predicting no change gives 0.44. That supports a large change's direction, and not its size. The other quantities are unchecked. No measured shift was compared for Ba.", "limits": "There is no silicon channel, gate metal or fixed charge, and the layer was put at the interface by hand. The potentials have no explicit long-range electrostatics. PET-MAD's energies favour large dipoles more than r²SCAN's do, so it probably exaggerates differences between layers. The slab's free faces can set its gap. The melt's height is fixed by an assumed volume for each oxide, which the added thickness mostly repeats.", "note": "This is one small glass. Its step scatters from glass to glass by 0.6 to 1.2 V, depending on the layer, so only the mean of many is a prediction. A state's shares are as the DFT code divides it among the atoms, and another division would give other shares.", "zero_of_the_shifts": "The blank only adds HfO₂ to HfO₂, which should shift nothing, yet its vacuum step lies 0.26 ± 0.05 V from that of the stack with no layer, for an unknown cause. So the zero of these shifts is unsure by about that much, and those from the blank were mostly more negative than the measured ones.", "threshold_shift_of_all_cells_V": {"mean": -0.731, "standard_error": 0.082, "cells": 128, "mean_from_the_stack_with_no_layer": -0.466}, "r2SCAN": {"vacuum_step_hafnia_less_silica_eV": 0.262, "slab_gap_eV": 2.983, "highest_filled_state_shares": {"Si": 0.0, "O": 0.95, "Hf": 0.05, "Ta": 0.0, "Ba": 0.0}, "lowest_empty_state_shares": {"Si": 0.01, "O": 0.34, "Hf": 0.02, "Ta": 0.62, "Ba": 0.01}, "threshold_shift_V": -2.664, "largest_force_left_eV_per_angstrom": 0.313, "dopants": {"Ba": {"effective_coordination_number": 6.1, "oxygen_bond_angstrom": 2.768, "share_of_its_oxygens_on_Si": 0.64, "share_of_its_oxygens_on_Hf": 0.4}, "Ta": {"effective_coordination_number": 4.63, "oxygen_bond_angstrom": 1.918, "share_of_its_oxygens_on_Si": 0.37, "share_of_its_oxygens_on_Hf": 0.42}}, "Si_O_Si_bridges": 41, "oxygens_on_one_Si": 15, "O_O_bonds": 0}, "structure_from_the_learned_potentials": {"cell_angstrom": [10.5, 10.5, 30.0], "elements": "Si O O O O O Si Si Si O O Si O O O O Si O Si O O Si Si O O O Si O O Si O O Si Si O Si O Si O O Si Si Si O O O O O Si O O O O O O O O O Si O O O Si O Si O Si O O O Si O Hf Hf Hf O O O O O O O O O O O O Hf Hf Hf O O Hf Hf Hf O Hf Hf O Hf Hf O O O O O Hf O O O Hf Hf O Hf O O O Hf O Hf O O O O O O O O Hf O O O O O O Hf Hf Hf O Hf O O O O O O O Ta Ta Ba O O O Ba O O Ta Ta O O Ba O O O O Ba", "tags": "1110001011101001010110000001010001111000110010010101001010110110100101012222112221122111111211222121212111221111211122122111122222122121222111221111111111111111111111", "positions_angstrom": [[9.029, 7.651, 13.453], [9.38, 5.157, 9.862], [5.196, 0.781, 10.408], [1.648, 9.165, 5.727], [3.771, 7.743, 5.349], [7.476, 1.032, 5.99], [0.328, 1.616, 11.655], [8.667, 5.42, 8.403], [2.522, 6.185, 19.449], [1.929, 1.352, 11.662], [3.172, 7.208, 12.411], [5.131, 8.196, 6.136], [6.881, 9.992, 12.867], [7.151, 5.95, 8.284], [3.136, 3.356, 7.293], [4.456, 9.977, 18.88], [9.757, 3.975, 6.381], [8.386, 6.201, 13.923], [4.71, 3.02, 7.265], [5.456, 3.406, 11.406], [1.604, 4.359, 9.427], [0.182, 9.459, 6.343], [2.316, 7.725, 6.046], [6.136, 0.165, 8.012], [9.752, 8.157, 6.006], [8.655, 4.036, 7.57], [6.038, 0.501, 6.453], [2.477, 0.075, 13.93], [9.465, 2.635, 5.576], [0.327, 4.564, 10.449], [4.958, 1.707, 6.327], [1.26, 6.576, 5.626], [10.224, 6.617, 6.191], [3.985, 8.231, 11.48], [10.165, 1.373, 13.086], [5.71, 2.358, 10.237], [4.038, 6.785, 19.076], [5.891, 5.716, 7.295], [1.317, 1.88, 8.594], [0.708, 3.971, 7.098], [6.545, 0.347, 9.552], [4.628, 3.332, 12.854], [0.189, 0.71, 8.753], [9.818, 6.382, 7.762], [2.031, 5.177, 18.037], [0.458, 9.828, 7.919], [9.933, 0.17, 5.627], [7.25, 1.816, 9.877], [9.016, 1.282, 6.344], [0.003, 3.116, 11.09], [6.062, 6.858, 6.12], [10.419, 0.504, 10.362], [9.345, 1.273, 7.964], [4.539, 5.926, 8.186], [3.504, 7.777, 9.975], [2.402, 7.455, 7.656], [8.323, 7.998, 11.97], [9.585, 5.311, 5.453], [3.072, 0.607, 12.549], [4.169, 1.753, 12.885], [4.741, 8.423, 7.707], [5.599, 8.055, 11.647], [7.264, 9.86, 14.472], [5.104, 2.772, 8.809], [6.988, 8.92, 11.68], [5.697, 9.625, 5.63], [1.774, 3.389, 8.163], [0.925, 5.762, 11.345], [5.662, 4.224, 6.695], [3.261, 4.28, 12.62], [3.788, 7.325, 8.463], [7.272, 9.556, 10.206], [4.368, 4.509, 24.211], [7.868, 9.761, 24.229], [6.118, 1.844, 23.114], [7.868, 0.729, 22.837], [9.419, 1.794, 17.021], [6.006, 9.405, 15.317], [6.12, 8.467, 24.598], [4.369, 3.256, 22.626], [7.872, 8.511, 22.644], [6.56, 8.111, 18.679], [6.345, 0.478, 17.482], [6.116, 5.656, 24.644], [6.115, 0.41, 24.65], [2.52, 6.085, 14.778], [5.847, 1.986, 21.052], [2.265, 1.029, 15.642], [4.454, 8.529, 20.459], [6.069, 6.169, 18.806], [6.021, 7.211, 21.032], [4.368, 0.728, 22.829], [0.717, 3.869, 17.451], [0.795, 3.56, 20.603], [4.368, 9.763, 24.226], [0.868, 0.73, 22.83], [0.868, 4.51, 24.216], [8.185, 4.177, 20.317], [4.37, 8.508, 22.642], [6.347, 0.75, 19.502], [7.867, 4.508, 24.214], [8.75, 3.281, 14.806], [2.618, 0.413, 24.647], [6.108, 9.736, 20.837], [2.747, 9.77, 20.691], [2.544, 2.12, 20.978], [2.62, 7.099, 23.123], [9.615, 3.217, 24.589], [9.893, 2.025, 20.914], [2.567, 0.018, 17.311], [4.373, 3.305, 20.518], [0.952, 8.623, 20.502], [9.621, 8.469, 24.6], [7.679, 8.373, 20.369], [9.836, 4.755, 21.214], [7.973, 0.733, 14.914], [7.869, 5.984, 22.831], [9.617, 1.847, 23.118], [6.101, 5.38, 17.036], [9.62, 7.1, 23.124], [2.62, 5.657, 24.644], [1.26, 2.304, 18.704], [8.265, 10.291, 19.565], [9.613, 7.89, 20.89], [4.287, 2.053, 18.958], [2.619, 3.217, 24.582], [0.864, 3.257, 22.632], [9.619, 0.412, 24.651], [2.618, 1.846, 23.112], [7.868, 3.257, 22.629], [1.352, 7.326, 18.998], [9.618, 5.657, 24.644], [0.87, 5.982, 22.83], [2.589, 4.746, 20.37], [0.868, 8.507, 22.642], [9.558, 1.282, 19.075], [0.868, 9.764, 24.225], [6.119, 7.099, 23.122], [6.117, 3.215, 24.583], [2.633, 0.751, 19.315], [9.865, 3.858, 18.902], [5.894, 4.485, 20.026], [4.37, 5.982, 22.825], [2.618, 8.469, 24.596], [2.617, 7.236, 21.002], [0.108, 7.547, 13.294], [7.95, 5.983, 19.562], [4.74, 10.062, 16.882], [9.729, 1.437, 15.201], [5.282, 6.639, 15.092], [0.581, 10.299, 19.368], [0.538, 4.588, 13.551], [10.221, 5.336, 16.255], [1.476, 7.916, 16.464], [0.383, 0.035, 15.526], [4.276, 1.121, 15.828], [2.12, 5.679, 13.076], [9.579, 4.88, 14.609], [3.488, 9.741, 11.725], [8.44, 8.706, 14.521], [6.376, 2.862, 16.394], [7.732, 2.364, 19.224], [3.975, 8.411, 16.435], [1.04, 2.656, 15.68], [5.399, 3.891, 14.1], [0.372, 8.148, 10.694]]}, "structure_after_r2SCAN": {"cell_angstrom": [10.5, 10.5, 30.0], "elements": "Si O O O O O Si Si Si O O Si O O O O Si O Si O O Si Si O O O Si O O Si O O Si Si O Si O Si O O Si Si Si O O O O O Si O O O O O O O O O Si O O O Si O Si O Si O O O Si O Hf Hf Hf O O O O O O O O O O O O Hf Hf Hf O O Hf Hf Hf O Hf Hf O Hf Hf O O O O O Hf O O O Hf Hf O Hf O O O Hf O Hf O O O O O O O O Hf O O O O O O Hf Hf Hf O Hf O O O O O O O Ta Ta Ba O O O Ba O O Ta Ta O O Ba O O O O Ba", "tags": "1110001011101001010110000001010001111000110010010101001010110110100101012222112221122111111211222121212111221111211122122111122222122121222111221111111111111111111111", "positions_angstrom": [[8.271, 7.114, 13.643], [9.304, 5.069, 9.86], [4.895, 0.664, 10.265], [1.648, 9.165, 5.727], [3.771, 7.743, 5.349], [7.476, 1.032, 5.99], [0.246, 1.56, 11.61], [8.667, 5.42, 8.403], [1.974, 5.628, 19.486], [1.855, 1.234, 11.708], [2.839, 7.036, 12.458], [5.131, 8.196, 6.136], [6.538, 9.77, 12.793], [7.151, 5.95, 8.284], [3.136, 3.356, 7.293], [3.909, 9.46, 18.893], [9.757, 3.975, 6.381], [7.699, 5.618, 13.887], [4.71, 3.02, 7.265], [5.342, 3.167, 11.463], [1.546, 4.348, 9.45], [0.182, 9.459, 6.343], [2.316, 7.725, 6.046], [6.136, 0.165, 8.012], [9.752, 8.157, 6.006], [8.655, 4.036, 7.57], [6.038, 0.501, 6.453], [2.197, -0.196, 13.841], [9.465, 2.635, 5.576], [0.25, 4.562, 10.46], [4.958, 1.707, 6.327], [1.26, 6.576, 5.626], [10.224, 6.617, 6.191], [3.766, 7.97, 11.542], [9.99, 1.046, 12.931], [5.572, 2.189, 10.231], [3.47, 6.253, 19.074], [5.891, 5.716, 7.295], [1.317, 1.88, 8.594], [0.708, 3.971, 7.098], [6.312, 0.13, 9.598], [4.523, 3.045, 12.895], [0.189, 0.71, 8.753], [9.818, 6.382, 7.762], [1.504, 4.652, 18.033], [0.458, 9.828, 7.919], [9.933, 0.17, 5.627], [7.084, 1.522, 10.057], [9.016, 1.282, 6.344], [-0.011, 3.088, 11.128], [6.062, 6.858, 6.12], [10.37, 0.505, 10.334], [9.345, 1.273, 7.964], [4.539, 5.926, 8.186], [3.51, 7.632, 9.992], [2.402, 7.455, 7.656], [8.014, 7.71, 12.108], [9.585, 5.311, 5.453], [2.972, 0.407, 12.56], [4.12, 1.452, 12.961], [4.741, 8.423, 7.707], [5.351, 7.677, 11.819], [6.647, 9.558, 14.418], [5.104, 2.772, 8.809], [6.684, 8.602, 11.706], [5.697, 9.625, 5.63], [1.774, 3.389, 8.163], [0.735, 5.71, 11.483], [5.662, 4.224, 6.695], [3.137, 3.938, 12.584], [3.788, 7.325, 8.463], [6.861, 9.236, 10.217], [3.801, 3.903, 24.208], [7.301, 9.155, 24.226], [5.55, 1.238, 23.112], [7.301, 0.123, 22.834], [8.972, 1.296, 16.956], [5.273, 9.335, 15.124], [5.552, 7.861, 24.596], [3.802, 2.65, 22.623], [7.304, 7.905, 22.641], [6.061, 7.537, 18.676], [5.826, -0.071, 17.481], [5.548, 5.05, 24.641], [5.547, -0.196, 24.648], [2.296, 5.798, 14.726], [5.287, 1.397, 21.029], [1.782, 0.6, 15.646], [3.895, 7.979, 20.487], [5.51, 5.616, 18.863], [5.443, 6.629, 21.014], [3.801, 0.122, 22.826], [0.168, 3.358, 17.48], [0.229, 2.991, 20.625], [3.8, 9.157, 24.223], [0.3, 0.124, 22.827], [0.3, 3.904, 24.214], [7.62, 3.586, 20.344], [3.803, 7.902, 22.64], [5.814, 0.158, 19.52], [7.299, 3.902, 24.212], [8.56, 2.905, 14.594], [2.05, -0.193, 24.644], [5.558, 9.155, 20.849], [2.179, 9.196, 20.681], [1.976, 1.527, 20.966], [2.052, 6.493, 23.121], [9.047, 2.611, 24.587], [9.327, 1.438, 20.885], [2.022, -0.528, 17.246], [3.808, 2.721, 20.52], [0.388, 8.056, 20.519], [9.054, 7.863, 24.597], [7.133, 7.795, 20.379], [9.259, 4.157, 21.245], [7.578, 0.292, 14.869], [7.301, 5.378, 22.828], [9.05, 1.241, 23.116], [5.549, 4.849, 17.086], [9.052, 6.494, 23.122], [2.052, 5.051, 24.641], [0.693, 1.749, 18.693], [7.723, 9.715, 19.556], [9.059, 7.32, 20.874], [3.688, 1.516, 18.934], [2.052, 2.611, 24.579], [0.296, 2.651, 22.63], [9.052, -0.194, 24.648], [2.051, 1.24, 23.11], [7.3, 2.651, 22.626], [0.776, 6.745, 19.029], [9.05, 5.051, 24.642], [0.302, 5.376, 22.827], [2.023, 4.166, 20.362], [0.301, 7.901, 22.64], [9.013, 0.698, 19.069], [0.301, 9.158, 24.222], [5.551, 6.493, 23.12], [5.549, 2.609, 24.581], [2.067, 0.199, 19.324], [9.32, 3.34, 18.911], [5.315, 3.896, 20.02], [3.802, 5.376, 22.823], [2.051, 7.863, 24.594], [2.051, 6.649, 21.001], [-0.672, 6.915, 13.98], [7.387, 5.39, 19.61], [4.181, 9.654, 16.895], [9.288, 1.091, 15.141], [5.036, 6.241, 15.136], [0.032, 9.719, 19.338], [0.376, 4.274, 13.599], [9.734, 4.833, 16.23], [1.092, 7.287, 16.588], [-0.067, -0.403, 15.197], [3.715, 0.842, 15.944], [1.954, 5.292, 13.042], [9.28, 4.588, 14.487], [3.363, 9.525, 11.768], [7.492, 8.153, 14.594], [5.895, 2.406, 16.482], [7.194, 1.784, 19.177], [3.609, 7.951, 16.457], [0.591, 2.202, 15.704], [5.214, 3.601, 14.18], [0.366, 8.873, 12.515]]}, "run_times": ["melt and quench of 2 cells with the learned potential PET-MAD, 64 runs (166 atoms): 1,967 to 9,373 s each on 4 vCPUs (AMD EPYC, Intel Xeon).", "r²SCAN relaxation, 128 runs (166 atoms): 128 to 1,095 s each on 16 vCPUs (AMD EPYC, Intel Xeon).", "HSE06 single point, 4 runs (166 atoms): 546 to 1,048 s each on 16 vCPUs (AMD EPYC, Intel Xeon)."]}